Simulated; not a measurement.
{"series": "A free film of body-centred tetragonal (P4₂/mnm) GaN with (100) faces, at its crystal's own lattice, bare", "what_changes": "the thickness", "about": "These values are gathered from the members' own records, and the series may have further members that aren't given here. A pair of members is compared in the methods that have both. The methods disagree on it if two put it in opposite orders, each by more than any stated margin, and it's otherwise too close to tell if one is within that margin. Signs are counted likewise. A percentage is null where the mean size is within the margin. Agreement between methods doesn't show that they're right.", "quantities": [{"quantity": "the mean surface energy of its two faces, in J/m²", "methods_and_checks": ["Single points, in VASP unless another code is named, on r²SCAN+rVV10 structures that the learned potential PET-MAD searched, at 0 K with static nuclei. One-shot HSE06 is HSE06's energy and levels on r²SCAN+rVV10's orbitals, without self-consistency. r²SCAN+rVV10's bare surface energies, as means over Wulff shapes, against 17 measured on oxides, nearly all by calorimetry on powders: 28% off on average (our mark is 25%), and 7 are too large in size; the changes between them are 79% off (mark 50%), and 37 of 49 go the right way. This missed our marks. The measurements disagree too: monoclinic ZrO2 has 3.45 J/m² by its heat of solution (Radha et al., 2009), and 1.93 by that of adsorbing water (Drazin and Castro, 2015). r²SCAN+rVV10's shifts of the outer atoms, against 18 from diffraction on TiO2, Al2O3, MgO and ZnO: 64% off on average (our mark is 40%), and 12 are too large in size; 16 of 18 have the right sign. This missed our marks. A search with twice the effort, from another seed, found a lower form, by over 0.02 J/m², in 0 of 40 bare films that keep their phase. The largest gain was 0.00 J/m², or 0% of their mean surface energy. The records give the forms so found, but a film with no such start may have missed as much."], "members": [{"member": "2 layers", "r²SCAN+rVV10": 1.346, "r²SCAN": 1.161, "PBEsol": 1.074, "LDA": 1.175, "one-shot HSE06": 1.043, "HSE06": 1.042}, {"member": "3 layers", "r²SCAN+rVV10": 1.462, "r²SCAN": 1.271, "PBEsol": 1.185, "LDA": 1.299, "one-shot HSE06": 1.173, "HSE06": 1.171}, {"member": "4 layers", "r²SCAN+rVV10": 1.484, "r²SCAN": 1.29, "PBEsol": 1.206, "LDA": 1.323, "one-shot HSE06": 1.196, "HSE06": 1.195}, {"member": "5 layers", "r²SCAN+rVV10": 1.489, "r²SCAN": 1.294, "PBEsol": 1.21, "LDA": 1.328, "one-shot HSE06": 1.2}, {"member": "6 layers", "r²SCAN+rVV10": 1.49, "r²SCAN": 1.295, "PBEsol": 1.211, "LDA": 1.327, "one-shot HSE06": 1.201}, {"member": "7 layers", "r²SCAN+rVV10": 1.49, "r²SCAN": 1.296, "PBEsol": 1.211, "LDA": 1.324, "one-shot HSE06": 1.202}, {"member": "8 layers", "r²SCAN+rVV10": 1.49, "r²SCAN": 1.295, "PBEsol": 1.21, "LDA": 1.326, "one-shot HSE06": 1.201}], "agreement": {"margin": 0.02, "all methods": {"on_each_member's_sign": {"agree": 7, "disagree": 0}, "on_each_pair's_order": {"agree": 10, "disagree": 0, "too_close_to_tell": 11}}, "r²SCAN against r²SCAN+rVV10": {"on_each_member's_sign": {"agree": 7, "disagree": 0}, "on_each_pair's_order": {"agree": 10, "disagree": 0, "too_close_to_tell": 11}, "mean_difference": -0.193, "mean_absolute_difference_as_percent_of_the_mean_size": 13.2, "mean_absolute_difference_in_changes_between_members_as_percent_of_their_mean_size": 7.9}, "PBEsol against r²SCAN+rVV10": {"on_each_member's_sign": {"agree": 7, "disagree": 0}, "on_each_pair's_order": {"agree": 11, "disagree": 0, "too_close_to_tell": 10}, "mean_difference": -0.278, "mean_absolute_difference_as_percent_of_the_mean_size": 19.0, "mean_absolute_difference_in_changes_between_members_as_percent_of_their_mean_size": 5.9}, "LDA against r²SCAN+rVV10": {"on_each_member's_sign": {"agree": 7, "disagree": 0}, "on_each_pair's_order": {"agree": 11, "disagree": 0, "too_close_to_tell": 10}, "mean_difference": -0.164, "mean_absolute_difference_as_percent_of_the_mean_size": 11.2, "mean_absolute_difference_in_changes_between_members_as_percent_of_their_mean_size": 8.3}, "one-shot HSE06 against r²SCAN+rVV10": {"on_each_member's_sign": {"agree": 7, "disagree": 0}, "on_each_pair's_order": {"agree": 11, "disagree": 0, "too_close_to_tell": 10}, "mean_difference": -0.291, "mean_absolute_difference_as_percent_of_the_mean_size": 19.9, "mean_absolute_difference_in_changes_between_members_as_percent_of_their_mean_size": 9.5}, "HSE06 against r²SCAN+rVV10": {"on_each_member's_sign": {"agree": 3, "disagree": 0}, "on_each_pair's_order": {"agree": 3, "disagree": 0}, "mean_difference": -0.295, "mean_absolute_difference_as_percent_of_the_mean_size": 20.6, "mean_absolute_difference_in_changes_between_members_as_percent_of_their_mean_size": 10.9}}}, {"quantity": "the film's energy over the compound's usual crystal, in meV per cation", "methods_and_checks": ["Single points, in VASP unless another code is named, on r²SCAN+rVV10 structures that the learned potential PET-MAD searched, at 0 K with static nuclei. One-shot HSE06 is HSE06's energy and levels on r²SCAN+rVV10's orbitals, without self-consistency. r²SCAN+rVV10's bare surface energies, as means over Wulff shapes, against 17 measured on oxides, nearly all by calorimetry on powders: 28% off on average (our mark is 25%), and 7 are too large in size; the changes between them are 79% off (mark 50%), and 37 of 49 go the right way. This missed our marks. The measurements disagree too: monoclinic ZrO2 has 3.45 J/m² by its heat of solution (Radha et al., 2009), and 1.93 by that of adsorbing water (Drazin and Castro, 2015). r²SCAN+rVV10's shifts of the outer atoms, against 18 from diffraction on TiO2, Al2O3, MgO and ZnO: 64% off on average (our mark is 40%), and 12 are too large in size; 16 of 18 have the right sign. This missed our marks. A search with twice the effort, from another seed, found a lower form, by over 0.02 J/m², in 0 of 40 bare films that keep their phase. The largest gain was 0.00 J/m², or 0% of their mean surface energy. The records give the forms so found, but a film with no such start may have missed as much."], "members": [{"member": "2 layers", "r²SCAN+rVV10": 858.2, "r²SCAN": 744.7, "PBEsol": 698.4, "LDA": 764.3, "one-shot HSE06": 671.8, "HSE06": 670.6}, {"member": "3 layers", "r²SCAN+rVV10": 656.2, "r²SCAN": 573.9, "PBEsol": 543.9, "LDA": 596.3, "one-shot HSE06": 529.4, "HSE06": 528.3}, {"member": "4 layers", "r²SCAN+rVV10": 529.5, "r²SCAN": 463.9, "PBEsol": 442.2, "LDA": 484.9, "one-shot HSE06": 429.4, "HSE06": 428.4}, {"member": "5 layers", "r²SCAN+rVV10": 449.9, "r²SCAN": 394.4, "PBEsol": 377.5, "LDA": 413.9, "one-shot HSE06": 365.2}, {"member": "6 layers", "r²SCAN+rVV10": 396.1, "r²SCAN": 347.7, "PBEsol": 333.7, "LDA": 365.7, "one-shot HSE06": 321.9}, {"member": "7 layers", "r²SCAN+rVV10": 357.6, "r²SCAN": 314.3, "PBEsol": 302.3, "LDA": 330.8, "one-shot HSE06": 290.8}, {"member": "8 layers", "r²SCAN+rVV10": 328.6, "r²SCAN": 289.0, "PBEsol": 278.8, "LDA": 305.3, "one-shot HSE06": 267.4}], "agreement": {"margin": 3.0, "all methods": {"on_each_member's_sign": {"agree": 7, "disagree": 0}, "on_each_pair's_order": {"agree": 21, "disagree": 0}}, "r²SCAN against r²SCAN+rVV10": {"on_each_member's_sign": {"agree": 7, "disagree": 0}, "on_each_pair's_order": {"agree": 21, "disagree": 0}, "mean_difference": -64.0, "mean_absolute_difference_as_percent_of_the_mean_size": 12.5, "mean_absolute_difference_in_changes_between_members_as_percent_of_their_mean_size": 13.7}, "PBEsol against r²SCAN+rVV10": {"on_each_member's_sign": {"agree": 7, "disagree": 0}, "on_each_pair's_order": {"agree": 21, "disagree": 0}, "mean_difference": -85.6, "mean_absolute_difference_as_percent_of_the_mean_size": 16.8, "mean_absolute_difference_in_changes_between_members_as_percent_of_their_mean_size": 20.2}, "LDA against r²SCAN+rVV10": {"on_each_member's_sign": {"agree": 7, "disagree": 0}, "on_each_pair's_order": {"agree": 21, "disagree": 0}, "mean_difference": -45.0, "mean_absolute_difference_as_percent_of_the_mean_size": 8.8, "mean_absolute_difference_in_changes_between_members_as_percent_of_their_mean_size": 12.6}, "one-shot HSE06 against r²SCAN+rVV10": {"on_each_member's_sign": {"agree": 7, "disagree": 0}, "on_each_pair's_order": {"agree": 21, "disagree": 0}, "mean_difference": -100.0, "mean_absolute_difference_as_percent_of_the_mean_size": 19.6, "mean_absolute_difference_in_changes_between_members_as_percent_of_their_mean_size": 22.5}, "HSE06 against r²SCAN+rVV10": {"on_each_member's_sign": {"agree": 3, "disagree": 0}, "on_each_pair's_order": {"agree": 3, "disagree": 0}, "mean_difference": -139.0, "mean_absolute_difference_as_percent_of_the_mean_size": 20.4, "mean_absolute_difference_in_changes_between_members_as_percent_of_their_mean_size": 26.3}}}, {"quantity": "the film's gap, in eV", "methods_and_checks": ["Single points, in VASP unless another code is named, on r²SCAN+rVV10 structures that the learned potential PET-MAD searched, at 0 K with static nuclei. One-shot HSE06 is HSE06's energy and levels on r²SCAN+rVV10's orbitals, without self-consistency. The crystals' ionisation energies in HSE06, one-shot or self-consistent, against 9 from photoemission on oxides and GaN: 7% off on average (our mark is 10%), and 3 are too large in size; the changes between them are 71% off (mark 50%), and 24 of 27 go the right way. This missed our marks. A search with twice the effort, from another seed, found a lower form, by over 0.02 J/m², in 0 of 40 bare films that keep their phase. The largest gain was 0.00 J/m², or 0% of their mean surface energy. The records give the forms so found, but a film with no such start may have missed as much. One-shot gaps are wider than self-consistent ones by 10% in TiO2, 32% in CeO2, and within 5% of them in our other compounds that had both."], "members": [{"member": "2 layers", "r²SCAN+rVV10": 2.6, "one-shot HSE06": 3.49, "HSE06": 3.48}, {"member": "3 layers", "r²SCAN+rVV10": 2.33, "one-shot HSE06": 3.18, "HSE06": 3.18}, {"member": "4 layers", "r²SCAN+rVV10": 2.26, "one-shot HSE06": 3.11, "HSE06": 3.12}, {"member": "5 layers", "r²SCAN+rVV10": 2.24, "one-shot HSE06": 3.1}, {"member": "6 layers", "r²SCAN+rVV10": 2.24, "one-shot HSE06": 3.1}, {"member": "7 layers", "r²SCAN+rVV10": 2.24, "one-shot HSE06": 3.1}, {"member": "8 layers", "r²SCAN+rVV10": 2.23, "one-shot HSE06": 3.1}], "agreement": {"margin": 0.05, "all methods": {"on_each_member's_sign": {"agree": 7, "disagree": 0}, "on_each_pair's_order": {"agree": 11, "disagree": 0, "too_close_to_tell": 10}}, "one-shot HSE06 against r²SCAN+rVV10": {"on_each_member's_sign": {"agree": 7, "disagree": 0}, "on_each_pair's_order": {"agree": 11, "disagree": 0, "too_close_to_tell": 10}, "mean_difference": 0.863, "mean_absolute_difference_as_percent_of_the_mean_size": 37.4, "mean_absolute_difference_in_changes_between_members_as_percent_of_their_mean_size": 12.2}, "HSE06 against r²SCAN+rVV10": {"on_each_member's_sign": {"agree": 3, "disagree": 0}, "on_each_pair's_order": {"agree": 3, "disagree": 0}, "mean_difference": 0.863, "mean_absolute_difference_as_percent_of_the_mean_size": 36.0, "mean_absolute_difference_in_changes_between_members_as_percent_of_their_mean_size": 8.8}}}, {"quantity": "the crystal's ionisation energy through the film's faces, as their mean, in eV", "methods_and_checks": ["Single points, in VASP unless another code is named, on r²SCAN+rVV10 structures that the learned potential PET-MAD searched, at 0 K with static nuclei. One-shot HSE06 is HSE06's energy and levels on r²SCAN+rVV10's orbitals, without self-consistency. The crystals' ionisation energies in HSE06, one-shot or self-consistent, against 9 from photoemission on oxides and GaN: 7% off on average (our mark is 10%), and 3 are too large in size; the changes between them are 71% off (mark 50%), and 24 of 27 go the right way. This missed our marks. A search with twice the effort, from another seed, found a lower form, by over 0.02 J/m², in 0 of 40 bare films that keep their phase. The largest gain was 0.00 J/m², or 0% of their mean surface energy. The records give the forms so found, but a film with no such start may have missed as much. One-shot gaps are wider than self-consistent ones by 10% in TiO2, 32% in CeO2, and within 5% of them in our other compounds that had both."], "members": [{"member": "2 layers", "r²SCAN+rVV10": 5.69, "one-shot HSE06": 6.23, "HSE06": 6.09}, {"member": "3 layers", "r²SCAN+rVV10": 5.89, "one-shot HSE06": 6.43, "HSE06": 6.28}, {"member": "4 layers", "r²SCAN+rVV10": 5.92, "one-shot HSE06": 6.46, "HSE06": 6.32}, {"member": "5 layers", "r²SCAN+rVV10": 5.93, "one-shot HSE06": 6.47}, {"member": "6 layers", "r²SCAN+rVV10": 5.94, "one-shot HSE06": 6.48}, {"member": "7 layers", "r²SCAN+rVV10": 5.94, "one-shot HSE06": 6.48}, {"member": "8 layers", "r²SCAN+rVV10": 5.94, "one-shot HSE06": 6.48}], "agreement": {"margin": 0.05, "all methods": {"on_each_member's_sign": {"agree": 7, "disagree": 0}, "on_each_pair's_order": {"agree": 6, "disagree": 0, "too_close_to_tell": 15}}, "one-shot HSE06 against r²SCAN+rVV10": {"on_each_member's_sign": {"agree": 7, "disagree": 0}, "on_each_pair's_order": {"agree": 6, "disagree": 0, "too_close_to_tell": 15}, "mean_difference": 0.54, "mean_absolute_difference_as_percent_of_the_mean_size": 9.2, "mean_absolute_difference_in_changes_between_members_as_percent_of_their_mean_size": 0.0}, "HSE06 against r²SCAN+rVV10": {"on_each_member's_sign": {"agree": 3, "disagree": 0}, "on_each_pair's_order": {"agree": 2, "disagree": 0, "too_close_to_tell": 1}, "mean_difference": 0.397, "mean_absolute_difference_as_percent_of_the_mean_size": 6.8, "mean_absolute_difference_in_changes_between_members_as_percent_of_their_mean_size": 4.3}}}, {"quantity": "the mean surface stress, in N/m", "methods_and_checks": ["Single points, in VASP unless another code is named, on r²SCAN+rVV10 structures that the learned potential PET-MAD searched, at 0 K with static nuclei. One-shot HSE06 is HSE06's energy and levels on r²SCAN+rVV10's orbitals, without self-consistency. It hasn't been checked against measurements. A search with twice the effort, from another seed, found a lower form, by over 0.02 J/m², in 0 of 40 bare films that keep their phase. The largest gain was 0.00 J/m², or 0% of their mean surface energy. The records give the forms so found, but a film with no such start may have missed as much."], "members": [{"member": "2 layers", "r²SCAN+rVV10": -2.11}, {"member": "3 layers", "r²SCAN+rVV10": -1.5}, {"member": "4 layers", "r²SCAN+rVV10": -1.36}, {"member": "5 layers", "r²SCAN+rVV10": -1.32}, {"member": "6 layers", "r²SCAN+rVV10": -1.37}, {"member": "7 layers", "r²SCAN+rVV10": -1.43}, {"member": "8 layers", "r²SCAN+rVV10": -1.39}]}]}